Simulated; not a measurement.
{"formula": "SnGeO4", "space_group": "I4_1md", "property": "point defect", "of": {"defect": "Ho on Sn's site"}, "method": {"name": "r²SCAN supercell at one k-point, searched from several starting structures in PBEsol, corrected for its size, and set against HSE06's band edges, with the 4f electrons of Ho held in the core, as many as Ho³⁺ has", "program": "VASP 6.6.1, with our DFT code for the band edges and the permittivity, and pydefect 0.10.1 for the correction", "known_error": "This sort of defect wasn't checked systematically, but donors' levels deeper than 0.1 eV were 0.4 eV from measured ones on average, and anion vacancies' 0.6 eV; any level at which the 4f shell of Ho gains or loses an electron is missing, and so is any charge that needs one, and localised holes were up to 0.8 eV too deep; formation energies were 0.5 eV off for Schottky and Frenkel pairs, nearly all in halides, and a like calculation of neutral oxygen vacancies was 0.8 eV off."}, "notes": ["Charges from +1 to −1 were calculated, in a supercell of 96 atoms whose images lie 11.0 Å apart. There, at one mean-value k-point, away from Γ, VASP relaxed nine defect structures with PBEsol, and then, with r²SCAN, the best at each charge that the defect held. A relaxation stops, often at its first step in the second functional, once it is predicted to gain under 4 meV more in the first or 8 meV in the second, and that gain is counted. One that runs out of steps may have up to 50 meV left. The size correction (after Kumagai and Oba) uses a static permittivity of 10.1 to 17.8 by axis.", "The 4f electrons of Ho are held in the core, so any band edge, level or trapping that they would bring is left out.", "O₂ is taken as no richer than at 1000 K and 1 bar, and all else is at 0 K.", "The remaining notes are on the crystal's structure and ground state.", "The gap of an oxide of Zn, Cd, In or tetravalent Sn in r²SCAN is often half the real one."], "caution": "Some of these results are doubtful; see the notes after them.", "values": {"host_band_gap_eV": 3.06, "stable_charges": [0, -1], "further_charges_may_be_stable": true, "transition_levels": [{"charges": "0/-1", "above_valence_band_eV": 0.84, "below_conduction_band_eV": 2.22, "kind": "hole localised at the defect"}], "formation_energy_with_fermi_level_at_valence_band_top_eV": {"+1": 3.75, "0": 3.37, "-1": 4.21}, "formation_energy_with_fermi_level_in_mid_gap_eV": 2.68, "growth_for_these_energies": {"favours_the_defect": "most", "chemical_potentials_from_elements_at_0_K_eV": {"Ho": -8.79, "Sn": -3.41}, "in_equilibrium_with": ["the phases into which the crystal would decompose, in its place", "O₂ gas at 1000 K and 1 bar", "solid GeO₂ from the Materials Project", "solid SnO₂ from the Materials Project", "solid Ho₂Ge₂O₇ from the Materials Project"]}, "unpaired_electrons_outside_4f_shells": {"0": 1, "-1": 0}, "capture_of_a_carrier": {"charge_before": 0, "captures": "electron", "zero_phonon_line_eV": 2.22, "relaxation_energy_eV": 1.09, "mean_phonon_energy_meV": 55, "huang_rhys_factor": 19.8, "classical_barrier_to_nonradiative_capture_eV": 0.29, "emission_peak_if_radiative_eV": 1.13, "emission_width_at_300_K_eV": 0.65}}, "structure": {"cell": {"a": 6.506, "c": 6.074}, "sites": [["Sn", "4a", 0, 0, 0], ["Ge", "4a", 0, 0, 0.497], ["O", "8b", 0, 0.1902, 0.2671], ["O", "8b", 0, 0.1944, 0.7327]], "relaxed_in": "r²SCAN", "starting_structure": "a calculated one from the Alexandria database"}, "ground_state": {"method": "r²SCAN", "program": "our DFT code", "energy_above_hull_meV_per_atom": 50, "magnetic_order": "none"}, "notes_on_the_results": {"notes": ["Aligned by the mean electrostatic potential, HSE06's valence-band top lies 0.91 eV below r²SCAN's, and its conduction-band bottom 0.25 eV above r²SCAN's, whose gap is 1.90 eV with the supercell's settings. These values leave out spin–orbit coupling, which hardly changes the ground state's gap. Unless it is said below, a deep level stays put while those edges move, so its depth changes by that edge's shift.", "At the level (0/−1) the hole is localised on a single O (one with 1 Ge, 1 Ho and 1 Sn neighbours). Its energy is taken from the orbital that it empties, in the distorted cell with that orbital filled, since r²SCAN would spread it out, and moves with the valence-band top from r²SCAN to HSE06. It isn't known whether the defect can turn positive, since no starting structure put a second hole into the first one's distortion.", "At a charge of −1, it has 6 O at 2.11 to 2.19 Å, where Sn had 6 O at 2.02 to 2.06 Å. At a charge of 0 the defect has the localised hole. 75% of its orbital is on one O. The O's bond to Ge, of 1.82 Å, lengthens by 0.09 Å, its bond to Sn, of 1.98 Å, lengthens by 0.10 Å, and its bond to Ho, of 2.17 Å, lengthens by 0.16 Å.", "At a charge of +1 it or the atoms near it can rearrange, but the best such structure that was found misses being stable by 0.38 eV where it comes nearest: it has 6 O at 2.09 to 2.34 Å, where Sn had 6 O at 2.02 to 2.06 Å, and one O atom has moved 0.8 Å off its site, and two O have formed a bond of 1.53 Å.", "These energies put the crystal 50 meV per atom above its competing phases of other formulas, so it is taken as level with them, which narrows the chemical potentials' range or fixes them.", "At a charge of 0 the defect can capture an electron from the conduction-band bottom, which frees 2.22 eV. The atoms then move, by 3.4 amu^½ Å in mass-weighted distance, and give 1.09 eV to phonons, so the emission peaks at 1.13 eV. Of that relaxation, 0.32 eV is the correction for the cell's size, mostly for the ions' polarisation beyond it. The motion and its forces are only those within the cell. By the forces that set off that motion, the phonons' mean energy is 55 meV, and so the Huang–Rhys factor is 20. That makes the band 0.58 eV wide at half its height in the cold, and 0.65 eV at 300 K. The two states' parabolas cross 0.29 eV up, which is the classical barrier to capture without light. Any error in HSE06's gap passes into these energies. Stiff modes rule the phonons' mean energy, so the Huang–Rhys factor is a lower bound. This isn't the light of a transition within Ho's own d or f shells, which wasn't calculated. In our tests in GaN, this method's emission peaks were 0.15 to 0.9 eV too low.", "Only the nearest neighbours are listed, so longer bonds may be left out. HSE06 often makes so wide a gap too narrow, by a few tenths of an eV or, in the widest, by over 2 eV, so levels may lie further from one edge or both than is given, and one just inside the true gap may be missed. The edges' error also passes into the formation energies of charged states, and of those with a shallow or localised carrier."]}, "run_times": {"this_property": ["Our DFT code, r²SCAN single point (12 atoms, 4×4×4 k-mesh): 8 s on 4 vCPUs (AMD EPYC).", "Our DFT code, HSE06 single point (12 atoms, 4×4×4 k-mesh): 16 s on 16 vCPUs (AMD EPYC).", "Our DFT code, r²SCAN single point with band energies (12 atoms, 192 k-points, bands at 4 k-points): 11 s on 4 vCPUs (AMD EPYC).", "Our DFT code, r²SCAN DFPT Γ-point phonons, permittivity and Born charges with their ground state (12 atoms, 5×5×5 k-mesh, further k-points of its own for the field's response): 35 s on 16 vCPUs (AMD EPYC).", "pydefect, finite-size charge corrections, 16 runs: 2 to 3 s each on 4 vCPUs (Intel Xeon), summing to 33 s.", "Its runs, timed or not, include those on the perfect crystal, and any on an element, but not those behind its hull of competing phases."]}}